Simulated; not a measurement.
{"formula": "AgRu(PO4)2", "space_group": "C2/m", "property": "plasma frequency and Fermi velocity", "method": {"name": "r²SCAN", "program": "The DFT code and BoltzTraP2 26.3.1", "known_error": "In our tests on 28 metals, its plasma frequencies missed the measured ones by 13% in the median and were mostly too high, most of all in the magnets Fe and FeSn, at 1.7 and 2.6 times the measured."}, "notes": ["BoltzTraP2 interpolated the bands from 17021 irreducible k-points. The sums over the Fermi surface are at 300 K, without spin–orbit coupling. The plasma frequency is Drude's, unscreened. All electrons are taken to have one mean free path λ, which isn't calculated. Correlations that make electrons heavier are left out.", "These are the figures of the magnetic order that is given, and can change much with that order.", "The remaining notes are on the crystal's structure and ground state.", "Without a U, r²SCAN can turn an insulating oxide or halide with moments into a metal.", "r²SCAN can give a metal moments that are too large, or that the real one lacks, and can choose the wrong order."], "caution": "Some of these results are doubtful; see the notes after them.", "values": {"plasma_frequency_eV": 0.82, "rms_fermi_velocity_1e5_m_per_s": 1.86, "resistivity_times_mean_free_path_1e-16_ohm_m2": 150, "lowest_plasma_frequency_eV": 0.14, "highest_plasma_frequency_eV": 1.39, "resistivity_times_mean_free_path_along_best_axis_1e-16_ohm_m2": 52.8, "resistivity_times_mean_free_path_along_worst_axis_1e-16_ohm_m2": null}, "structure": {"cell": {"a": 8.027, "b": 5.21, "c": 7.206, "beta": 93.24}, "sites": [["Ag", "2a", 0, 0, 0], ["Ru", "2c", 0, 0, 0.5], ["P", "4i", 0.3445, 0, 0.2825], ["O", "4i", 0.2331, 0, 0.4507], ["O", "4i", 0.2575, 0, 0.0941], ["O", "8j", 0.0403, 0.2583, 0.6966]], "relaxed_in": "r²SCAN", "starting_structure": "a calculated one, made by putting other elements into a structure from the Materials Project or the Crystallography Open Database and relaxing it with the learned potential PET-OMat"}, "ground_state": {"method": "r²SCAN", "program": "dft", "energy_above_hull_meV_per_atom": 11, "magnetic_order": "antiferromagnetic"}, "notes_on_the_results": {"notes": ["The plasma frequency is 1.39 eV along c, 0.19 normal to the bc plane and 0.14 along b, with a root mean square of 0.82. On their own k-mesh, these sums have 0.093 states per eV and atom at the Fermi level.", "The resistivity times λ is 52.8 × 10⁻¹⁶ Ω m² along c, 1500 normal to the bc plane and 2700 along b, with a harmonic mean of 150. A product of over 999 isn't given as a value, since it is only rough, and the k-mesh's noise can make it far too low.", "A plasma frequency under 0.2 eV may be mostly the k-mesh's noise.", "Its free electrons move almost only along one direction. Such a metal often opens a gap by a Peierls distortion, which needs a larger cell or less symmetry than the relaxation allows.", "In this method it has few carriers, whose number rests on a slight overlap of the bands, so these figures are only rough.", "The remaining notes are on the crystal's structure and ground state.", "The ground state leaves out spin–orbit coupling, which is strong on Ru, and can change or remove the moments, and with them the order and any gap."]}, "run_times": {"this_property": ["r²SCAN single point with band energies, 66 runs (24 atoms, 360 k-points, spin-polarised): from 81 s (bands at 320 k-points) to 2.9 min (bands at 501 k-points) on 16 vCPUs (AMD EPYC), summing to 2.4 h.", "BoltzTraP2, band interpolation and Boltzmann transport, 4 runs (24 atoms, 8 bands): from 3 s (141 irreducible k-points) to 26 s (2,674 irreducible k-points) on 4 vCPUs, summing to 37 s.", "BoltzTraP2, band interpolation and Boltzmann transport, 2 runs (24 atoms, 8 bands): 2.8 min (8,162 irreducible k-points) and 20 min (17,021 irreducible k-points) on 32 vCPUs (AMD EPYC).", "Together these used 50 vCPU-hours."]}}